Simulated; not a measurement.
{"formula": "Na2NbF7", "space_group": "C2/c", "property": "effective masses", "method": {"name": "r²SCAN without spin–orbit coupling or phonons, as the bare bands' conductivity masses, averaged over each edge's carriers at 300 K", "program": "The DFT code and BoltzTraP2 26.3.1"}, "notes": ["A carrier's mass is the harmonic mean over directions.", "The distance to the next band is the least at one k-point, among the states within 0.1 eV of the edge.", "A density-of-states mass gives the effective density of states at 300 K, and can lie under the conductivity mass where a band isn't parabolic.", "Values are capped at 50 mₑ. A heavier mass is only rough, and the interpolation's noise can make it far too light.", "Coordinates of k are in the reciprocal axes of the conventional cell.", "The remaining notes are on the crystal's structure and ground state.", "The gap of a halide in r²SCAN is typically 25 to 35% too narrow, by our tests."], "caution": "Some of these results are doubtful; see the notes after them.", "values": {"electron_mass_mₑ": 46, "electron_masses_by_direction_mₑ": {"at 12° from a": 33, "along b": 40, "at 12° from the normal to the ab plane": "over 50"}, "electron_density_of_states_mass_mₑ": 28, "effective_density_of_conduction_states_at_300_K_per_cm3": 3.7e+21, "conduction_bottom_at": "zone-boundary point k = (0.5, 0.5, −0.5)", "distance_to_the_next_conduction_band_eV": 0.0, "hole_mass_mₑ": 21, "hole_masses_by_direction_mₑ": {"along b": 10, "at 3° from c": 32, "at 3° from the normal to the bc plane": "over 50"}, "hole_density_of_states_mass_mₑ": 19, "effective_density_of_valence_states_at_300_K_per_cm3": 2e+21, "valence_top_at": "near k = (0, 0.5, 0)", "distance_to_the_next_valence_band_eV": 0.0}, "structure": {"cell": {"a": 12.255, "b": 6.227, "c": 8.457, "beta": 126.19}, "sites": [["Na", "8f", 0.1863, 0.0806, 0.2866], ["Nb", "4e", 0, 0.6207, 0.25], ["F", "4e", 0, 0.9432, 0.25], ["F", "8f", 0.0801, 0.3182, 0.0229], ["F", "8f", 0.1215, 0.3751, 0.3833], ["F", "8f", 0.1633, 0.2974, 0.7721]], "relaxed_in": "r²SCAN", "starting_structure": "a calculated one from the Alexandria database"}, "ground_state": {"method": "r²SCAN", "program": "dft", "energy_above_hull_meV_per_atom": 4, "magnetic_order": "none"}, "notes_on_the_results": {"notes": ["Electrons, whose edge lies at the zone-boundary point k = (0.5, 0.5, −0.5): 32.7 mₑ at 12° from a, 40.3 along b and 98 at 12° from the normal to the ab plane, with a harmonic mean of 45.7. Their density-of-states mass, with all bands and valleys, is 28.1 mₑ. At the edge's own wavevector, the next band lies 0.07 eV higher. Among the states within 0.1 eV of the edge, that vertical distance falls to zero.", "Holes, whose edge lies at a point near k = (0, 0.5, 0): 10.5 mₑ along b, 32.4 at 3° from c and 63 at 3° from the normal to the bc plane, with a harmonic mean of 21.2. Their density-of-states mass, with all bands and valleys, is 18.7 mₑ. At the edge's own wavevector, the next band lies 0.07 eV lower. Among the states within 0.1 eV of the edge, that vertical distance falls to zero."], "on_the_method": {"known_error": "We have no test on bands as narrow as its electrons' and holes', whose masses depend strongly on the functional, and whose real carriers often hop as small polarons."}}, "run_times": {"this_property": ["r²SCAN single point with band energies, 4 runs (20 atoms, 36 k-points): from 11 s (bands at 69 k-points) to 24 s (bands at 320 k-points) on 16 vCPUs (AMD EPYC), summing to 76 s.", "BoltzTraP2, band interpolation and Boltzmann transport (20 atoms, 14 bands, 280 irreducible k-points): 6 s on 4 vCPUs (AMD EPYC).", "Together these used 21 vCPU-minutes."]}}